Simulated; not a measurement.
{"material": "amorphous Y₀.₆Ge₀.₄O₁.₇ on GaN", "family": "amorphous insulators on GaN and silicon carbide", "design": {"channel": "GaN", "host": "Y", "guest": "Ge", "share": 0.4, "nitrogen": 0}, "what": "one periodic stack of amorphous Y₀.₆Ge₀.₄O₁.₇ and GaN(0001), with two interfaces", "formula": "Ga120Y24Ge16H18N120O77", "method": "Quenched from the melt with the learned potential PET-MAD, and partly relaxed in r²SCAN with the channel's inner planes held. The barriers use this stack's line-up, HSE06 edges for the channel, and dielectric-dependent PBE0 edges for the vibrating glass. The channel is two mirrored halves, whose backs are capped with hydrogen and face each other across a gap.", "check_against_measurements": {"summary": "Barriers for holes were compared with 18 photoemission values from three groups, mostly of simple oxides on GaN. A change of insulator within one group's values was 0.63 eV off, against 1.03 eV for predicting no change, but among the metal oxides alone it was hardly better than predicting no change. Barriers for electrons failed the same check (1.6 eV off, no better than no change), and oxynitrides, the interface's own dipole and the other properties are unchecked.", "properties": {"barrier for holes": {"bar": "missed, with an error in a change of 0.63 eV, where 0.5 was allowed and predicting no change gives 1.03", "least_change_taken_as_resolved": "0.65 eV"}}, "failed": {"barrier for electrons": "an error in a change of 1.63 eV, against a bar of 0.50 and 1.60 for predicting no change"}}, "known_limit": "Against 12 measured cases on GaN and SiC, ten of this method's conduction edges were within about 0.8 eV, as often high as low. MgO's was about 3 eV too low, and that of an oxide of Al and Ti 1.5 eV too high. So a change in the barrier for electrons between insulators was no better than predicting none.", "caveats": ["By our own rule, a cell is partly crystallised if its cations' strongest Bragg peak is over half a perfect crystal's. Glassy ones have 0.15 to 0.4 of it, and some lie between.", "The hybrid's gaps of these glasses can miss those of real films by about 2 eV either way. Silica's is 9.9 eV against a measured 8.9 (Afanas'ev and Stesmans, 2000), and MgO's barriers on GaN are 2.3 eV for holes and 0.1 for electrons, against a measured 1.2 and 2.8 (Supardan and colleagues, 2019)."], "quench_ps": 13.8, "partly_crystallised": false, "strongest_bragg_peak_of_the_cations": 0.218, "barriers_ev": {"electrons": 1.159, "holes": 1.446}, "r2scan_gap_at_one_k_point_ev": 2.284, "largest_force_left_ev_angstrom": 0.321, "structure_from_learned_potential": {"lattice_angstrom": [[9.567, 5.524, 0.0], [-9.567, 5.524, 0.0], [0.0, 0.0, 46.572]], "sites_fractional": [["Ga", 0.9973, 0.4973, 0.602], ["Ga", 0.1625, 0.8303, 0.601], ["Ga", 0.9973, 0.0014, 0.6016], ["Ga", 0.1656, 0.335, 0.6029], ["Ga", 0.3325, 0.6733, 0.6064], ["Ga", 0.3283, 0.1584, 0.6048], ["Ga", 0.4941, 0.4986, 0.6049], ["Ga", 0.6652, 0.8377, 0.6038], ["Ga", 0.5027, 0.0017, 0.6032], ["Ga", 0.6611, 0.3304, 0.6053], ["Ga", 0.8278, 0.6615, 0.5987], ["Ga", 0.8385, 0.1697, 0.6007], ["N", 0.1642, 0.6647, 0.5894], ["N", 0.332, 0.9956, 0.5889], ["N", 0.1665, 0.1676, 0.5896], ["N", 0.3322, 0.5049, 0.5904], ["N", 0.4981, 0.8334, 0.5893], ["N", 0.4946, 0.3314, 0.5904], ["N", 0.6605, 0.6659, 0.5896], ["N", 0.8312, 0.9994, 0.588], ["N", 0.6683, 0.1691, 0.5894], ["N", 0.8286, 0.4941, 0.5886], ["N", 0.9972, 0.8324, 0.5878], ["N", 0.0021, 0.3355, 0.5874], ["Ga", 0.1672, 0.6661, 0.5472], ["Ga", 0.3337, 1.0, 0.547], ["Ga", 0.1674, 0.1673, 0.5473], ["Ga", 0.3336, 0.5014, 0.5479], ["Ga", 0.4993, 0.8329, 0.5475], ["Ga", 0.4994, 0.3333, 0.548], ["Ga", 0.6644, 0.6665, 0.5471], ["Ga", 0.8326, 0.9994, 0.5465], ["Ga", 0.6666, 0.1674, 0.5472], ["Ga", 0.8324, 0.4978, 0.5467], ["Ga", 0.0002, 0.8337, 0.5461], ["Ga", 0.0007, 0.3337, 0.5462], ["N", 0.0, 0.5, 0.5329], ["N", 0.1667, 0.8333, 0.5329], ["N", 0.0, 0.0, 0.5329], ["N", 0.1667, 0.3333, 0.5329], ["N", 0.3333, 0.6667, 0.5329], ["N", 0.3333, 0.1667, 0.5329], ["N", 0.5, 0.5, 0.5329], ["N", 0.6667, 0.8333, 0.5329], ["N", 0.5, 0.0, 0.5329], ["N", 0.6667, 0.3333, 0.5329], ["N", 0.8333, 0.6667, 0.5329], ["N", 0.8333, 0.1667, 0.5329], ["Ga", 0.0, 0.5, 0.4909], ["Ga", 0.1667, 0.8333, 0.4909], ["Ga", 0.0, 0.0, 0.4909], ["Ga", 0.1667, 0.3333, 0.4909], ["Ga", 0.3333, 0.6667, 0.4909], ["Ga", 0.3333, 0.1667, 0.4909], ["Ga", 0.5, 0.5, 0.4909], ["Ga", 0.6667, 0.8333, 0.4909], ["Ga", 0.5, 0.0, 0.4909], ["Ga", 0.6667, 0.3333, 0.4909], ["Ga", 0.8333, 0.6667, 0.4909], ["Ga", 0.8333, 0.1667, 0.4909], ["N", 0.1667, 0.6667, 0.4772], ["N", 0.3333, 1.0, 0.4772], ["N", 0.1667, 0.1667, 0.4772], ["N", 0.3333, 0.5, 0.4772], ["N", 0.5, 0.8333, 0.4772], ["N", 0.5, 0.3333, 0.4772], ["N", 0.6667, 0.6667, 0.4772], ["N", 0.8333, 1.0, 0.4772], ["N", 0.6667, 0.1667, 0.4772], ["N", 0.8333, 0.5, 0.4772], ["N", 0.0, 0.8333, 0.4772], ["N", 1.0, 0.3333, 0.4772], ["Ga", 0.1667, 0.6667, 0.4352], ["Ga", 0.3333, 1.0, 0.4352], ["Ga", 0.1667, 0.1667, 0.4352], ["Ga", 0.3333, 0.5, 0.4352], ["Ga", 0.5, 0.8333, 0.4352], ["Ga", 0.5, 0.3333, 0.4352], ["Ga", 0.6667, 0.6667, 0.4352], ["Ga", 0.8333, 1.0, 0.4352], ["Ga", 0.6667, 0.1667, 0.4352], ["Ga", 0.8333, 0.5, 0.4352], ["Ga", 0.0, 0.8333, 0.4352], ["Ga", 1.0, 0.3333, 0.4352], ["N", 0.0, 0.5, 0.4214], ["N", 0.1667, 0.8333, 0.4214], ["N", 0.0, 0.0, 0.4214], ["N", 0.1667, 0.3333, 0.4214], ["N", 0.3333, 0.6667, 0.4214], ["N", 0.3333, 0.1667, 0.4214], ["N", 0.5, 0.5, 0.4214], ["N", 0.6667, 0.8333, 0.4214], ["N", 0.5, 0.0, 0.4214], ["N", 0.6667, 0.3333, 0.4214], ["N", 0.8333, 0.6667, 0.4214], ["N", 0.8333, 0.1667, 0.4214], ["Ga", 0.0, 0.5, 0.3794], ["Ga", 0.1667, 0.8333, 0.3794], ["Ga", 0.0, 0.0, 0.3794], ["Ga", 0.1667, 0.3333, 0.3794], ["Ga", 0.3333, 0.6667, 0.3794], ["Ga", 0.3333, 0.1667, 0.3794], ["Ga", 0.5, 0.5, 0.3794], ["Ga", 0.6667, 0.8333, 0.3794], ["Ga", 0.5, 0.0, 0.3794], ["Ga", 0.6667, 0.3333, 0.3794], ["Ga", 0.8333, 0.6667, 0.3794], ["Ga", 0.8333, 0.1667, 0.3794], ["N", 0.1667, 0.6667, 0.3656], ["N", 0.3333, 1.0, 0.3656], ["N", 0.1667, 0.1667, 0.3656], ["N", 0.3333, 0.5, 0.3656], ["N", 0.5, 0.8333, 0.3656], ["N", 0.5, 0.3333, 0.3656], ["N", 0.6667, 0.6667, 0.3656], ["N", 0.8333, 1.0, 0.3656], ["N", 0.6667, 0.1667, 0.3656], ["N", 0.8333, 0.5, 0.3656], ["N", 0.0, 0.8333, 0.3656], ["N", 1.0, 0.3333, 0.3656], ["H", 0.3333, 1.0, 0.3437], ["H", 0.1667, 0.1667, 0.3437], ["H", 0.3333, 0.5, 0.3437], ["H", 0.5, 0.8333, 0.3437], ["H", 0.6667, 0.6667, 0.3437], ["H", 0.6667, 0.1667, 0.3437], ["H", 0.8333, 0.5, 0.3437], ["H", 0.0, 0.8333, 0.3437], ["H", 1.0, 0.3333, 0.3437], ["Ga", 0.0047, 0.4939, 0.9963], ["Ga", 0.1701, 0.829, 0.0035], ["Ga", 0.0028, 0.9986, 0.0004], ["Ga", 0.1675, 0.3299, 0.9992], ["Ga", 0.336, 0.67, 0.9994], ["Ga", 0.3332, 0.1639, 0.0001], ["Ga", 0.5021, 0.4995, 0.0018], ["Ga", 0.6694, 0.8317, 0.0005], ["Ga", 0.5061, 0.9997, 1.0], ["Ga", 0.6699, 0.3307, 0.0023], ["Ga", 0.841, 0.6686, 0.9979], ["Ga", 0.8303, 0.1617, 0.9996], ["N", 0.1646, 0.6585, 0.014], ["N", 0.3384, 0.0007, 0.0136], ["N", 0.1689, 0.1656, 0.0136], ["N", 0.3337, 0.4988, 0.013], ["N", 0.5038, 0.8331, 0.0145], ["N", 0.5005, 0.3312, 0.0142], ["N", 0.6723, 0.6651, 0.013], ["N", 0.8368, 0.9981, 0.0136], ["N", 0.6677, 0.1654, 0.0152], ["N", 0.8401, 0.5005, 0.0116], ["N", 0.0026, 0.8328, 0.0145], ["N", 0.9999, 0.3286, 0.0127], ["Ga", 0.1659, 0.6641, 0.0557], ["Ga", 0.335, 0.0009, 0.0558], ["Ga", 0.1669, 0.1668, 0.0556], ["Ga", 0.3329, 0.5, 0.0553], ["Ga", 0.5003, 0.8333, 0.0558], ["Ga", 0.4999, 0.3328, 0.0561], ["Ga", 0.6682, 0.667, 0.0554], ["Ga", 0.8338, 0.0001, 0.0556], ["Ga", 0.6668, 0.1659, 0.0563], ["Ga", 0.8358, 0.5012, 0.0548], ["Ga", 0.9996, 0.8332, 0.056], ["Ga", 0.9998, 0.3331, 0.0549], ["N", 0.0, 0.5, 0.0695], ["N", 0.1667, 0.8333, 0.0695], ["N", 0.0, 0.0, 0.0695], ["N", 0.1667, 0.3333, 0.0695], ["N", 0.3333, 0.6667, 0.0695], ["N", 0.3333, 0.1667, 0.0695], ["N", 0.5, 0.5, 0.0695], ["N", 0.6667, 0.8333, 0.0695], ["N", 0.5, 0.0, 0.0695], ["N", 0.6667, 0.3333, 0.0695], ["N", 0.8333, 0.6667, 0.0695], ["N", 0.8333, 0.1667, 0.0695], ["Ga", 0.0, 0.5, 0.1115], ["Ga", 0.1667, 0.8333, 0.1115], ["Ga", 0.0, 0.0, 0.1115], ["Ga", 0.1667, 0.3333, 0.1115], ["Ga", 0.3333, 0.6667, 0.1115], ["Ga", 0.3333, 0.1667, 0.1115], ["Ga", 0.5, 0.5, 0.1115], ["Ga", 0.6667, 0.8333, 0.1115], ["Ga", 0.5, 0.0, 0.1115], ["Ga", 0.6667, 0.3333, 0.1115], ["Ga", 0.8333, 0.6667, 0.1115], ["Ga", 0.8333, 0.1667, 0.1115], ["N", 0.1667, 0.6667, 0.1253], ["N", 0.3333, 1.0, 0.1253], ["N", 0.1667, 0.1667, 0.1253], ["N", 0.3333, 0.5, 0.1253], ["N", 0.5, 0.8333, 0.1253], ["N", 0.5, 0.3333, 0.1253], ["N", 0.6667, 0.6667, 0.1253], ["N", 0.8333, 1.0, 0.1253], ["N", 0.6667, 0.1667, 0.1253], ["N", 0.8333, 0.5, 0.1253], ["N", 0.0, 0.8333, 0.1253], ["N", 1.0, 0.3333, 0.1253], ["Ga", 0.1667, 0.6667, 0.1673], ["Ga", 0.3333, 1.0, 0.1673], ["Ga", 0.1667, 0.1667, 0.1673], ["Ga", 0.3333, 0.5, 0.1673], ["Ga", 0.5, 0.8333, 0.1673], ["Ga", 0.5, 0.3333, 0.1673], ["Ga", 0.6667, 0.6667, 0.1673], ["Ga", 0.8333, 1.0, 0.1673], ["Ga", 0.6667, 0.1667, 0.1673], ["Ga", 0.8333, 0.5, 0.1673], ["Ga", 0.0, 0.8333, 0.1673], ["Ga", 1.0, 0.3333, 0.1673], ["N", 0.0, 0.5, 0.181], ["N", 0.1667, 0.8333, 0.181], ["N", 0.0, 0.0, 0.181], ["N", 0.1667, 0.3333, 0.181], ["N", 0.3333, 0.6667, 0.181], ["N", 0.3333, 0.1667, 0.181], ["N", 0.5, 0.5, 0.181], ["N", 0.6667, 0.8333, 0.181], ["N", 0.5, 0.0, 0.181], ["N", 0.6667, 0.3333, 0.181], ["N", 0.8333, 0.6667, 0.181], ["N", 0.8333, 0.1667, 0.181], ["Ga", 0.0, 0.5, 0.2231], ["Ga", 0.1667, 0.8333, 0.2231], ["Ga", 0.0, 0.0, 0.2231], ["Ga", 0.1667, 0.3333, 0.2231], ["Ga", 0.3333, 0.6667, 0.2231], ["Ga", 0.3333, 0.1667, 0.2231], ["Ga", 0.5, 0.5, 0.2231], ["Ga", 0.6667, 0.8333, 0.2231], ["Ga", 0.5, 0.0, 0.2231], ["Ga", 0.6667, 0.3333, 0.2231], ["Ga", 0.8333, 0.6667, 0.2231], ["Ga", 0.8333, 0.1667, 0.2231], ["N", 0.1667, 0.6667, 0.2368], ["N", 0.3333, 1.0, 0.2368], ["N", 0.1667, 0.1667, 0.2368], ["N", 0.3333, 0.5, 0.2368], ["N", 0.5, 0.8333, 0.2368], ["N", 0.5, 0.3333, 0.2368], ["N", 0.6667, 0.6667, 0.2368], ["N", 0.8333, 1.0, 0.2368], ["N", 0.6667, 0.1667, 0.2368], ["N", 0.8333, 0.5, 0.2368], ["N", 0.0, 0.8333, 0.2368], ["N", 1.0, 0.3333, 0.2368], ["H", 0.3333, 1.0, 0.2587], ["H", 0.1667, 0.1667, 0.2587], ["H", 0.3333, 0.5, 0.2587], ["H", 0.5, 0.8333, 0.2587], ["H", 0.6667, 0.6667, 0.2587], ["H", 0.6667, 0.1667, 0.2587], ["H", 0.8333, 0.5, 0.2587], ["H", 0.0, 0.8333, 0.2587], ["H", 1.0, 0.3333, 0.2587], ["O", 0.1579, 0.3537, 0.6425], ["O", 0.5196, 0.0107, 0.6426], ["O", 0.572, 0.1838, 0.7981], ["Ge", 0.1783, 0.2281, 0.8193], ["O", 0.6996, 0.8546, 0.8612], ["Y", 0.6595, 0.2795, 0.8387], ["O", 0.6475, 0.3204, 0.9625], ["O", 0.2992, 0.8551, 0.8788], ["Ge", 0.4446, 0.0472, 0.7298], ["O", 0.3553, 0.3512, 0.71], ["O", 0.3438, 0.1894, 0.9591], ["O", 0.6668, 0.1128, 0.8617], ["Ge", 0.2551, 0.7225, 0.8475], ["O", 0.7865, 0.1342, 0.9617], ["Ge", 0.9848, 0.8271, 0.6518], ["O", 0.9133, 0.7792, 0.6861], ["Ge", 0.6516, 0.2948, 0.7678], ["O", 0.5199, 0.8413, 0.9177], ["Y", 0.3386, 0.5292, 0.7924], ["O", 0.8251, 0.672, 0.7608], ["Y", 0.5686, 0.8328, 0.7313], ["O", 0.5517, 0.5759, 0.8934], ["O", 0.4934, 0.0702, 0.9063], ["O", 0.6735, 0.8559, 0.6433], ["O", 0.9799, 0.4714, 0.6418], ["O", 0.3388, 0.6866, 0.9611], ["O", 0.1202, 0.7582, 0.7677], ["Y", 0.9896, 0.7536, 0.7275], ["O", 0.0276, 0.9748, 0.7342], ["O", 0.6642, 0.8274, 0.9607], ["O", 0.9288, 0.691, 0.8772], ["O", 0.5106, 0.9612, 0.7032], ["O", 0.5154, 0.6638, 0.7006], ["Y", 0.7294, 0.6622, 0.8581], ["Ge", 0.8947, 0.0179, 0.7314], ["Ge", 0.2397, 0.7371, 0.746], ["O", 0.5927, 0.4217, 0.8564], ["O", 0.9304, 0.5426, 0.7144], ["O", 0.508, 0.4874, 0.961], ["Ge", 0.4781, 0.012, 0.8701], ["O", 0.6494, 0.3347, 0.6447], ["Y", 0.826, 0.48, 0.673], ["O", 0.0377, 0.2777, 0.9068], ["O", 0.2492, 0.523, 0.9157], ["O", 0.2092, 0.2845, 0.7823], ["Y", 0.2218, 0.1852, 0.7402], ["Y", 0.7271, 0.7578, 0.7862], ["O", 0.4589, 0.8825, 0.8371], ["Ge", 0.5292, 0.7723, 0.8472], ["Y", 0.1368, 0.1433, 0.9225], ["Y", 0.3204, 0.5317, 0.6717], ["O", 0.8321, 0.3913, 0.8901], ["O", 0.171, 0.8084, 0.8296], ["Ge", 0.6559, 0.9661, 0.9427], ["Ge", 0.4852, 0.3978, 0.8858], ["O", 0.8367, 0.6644, 0.639], ["O", 0.1567, 0.3102, 0.959], ["Ge", 0.9353, 0.5372, 0.8694], ["Y", 0.7106, 0.2377, 0.9222], ["O", 0.2375, 0.608, 0.8185], ["Ge", 0.9988, 0.3365, 0.6598], ["Y", 0.3365, 0.0097, 0.803], ["O", 0.1722, 0.8282, 0.9642], ["Y", 0.942, 0.6221, 0.7957], ["Y", 0.3345, 0.919, 0.6686], ["Y", 0.6775, 0.6962, 0.6689], ["O", 0.1103, 0.5778, 0.8696], ["O", 0.6205, 0.1775, 0.739], ["O", 0.3759, 0.6628, 0.8668], ["O", 0.6518, 0.4972, 0.692], ["O", 0.7696, 0.9446, 0.7032], ["O", 0.1814, 0.0708, 0.8224], ["O", 0.8773, 0.1776, 0.6399], ["O", 0.1328, 0.816, 0.6425], ["O", 0.1374, 0.9164, 0.9163], ["Ge", 0.1043, 0.4053, 0.9358], ["O", 0.3363, 0.0746, 0.7567], ["O", 0.2142, 0.7944, 0.7123], ["O", 0.0013, 0.1973, 0.7343], ["O", 0.0026, 0.4567, 0.9558], ["O", 0.524, 0.6503, 0.7618], ["O", 0.756, 0.0658, 0.9127], ["O", 0.4837, 0.5027, 0.6458], ["O", 0.3057, 0.301, 0.892], ["O", 0.5559, 0.3405, 0.9138], ["O", 0.0122, 0.0208, 0.8848], ["O", 0.1121, 0.4269, 0.6905], ["Y", 0.55, 0.5072, 0.7305], ["O", 0.3258, 0.1255, 0.6432], ["Y", 0.2029, 0.4264, 0.8695], ["Y", 0.6987, 0.0471, 0.6688], ["O", 0.4221, 0.1047, 0.848], ["O", 0.7688, 0.9372, 0.7594], ["O", 0.4113, 0.8799, 0.7556], ["O", 0.0285, 0.9924, 0.9604], ["O", 0.9884, 0.9765, 0.6409], ["Y", 0.4605, 0.2964, 0.6702], ["Ge", 0.5053, 0.334, 0.9496], ["Ge", 0.0355, 0.8424, 0.9476], ["O", 0.2119, 0.5678, 0.7514], ["O", 0.5604, 0.3842, 0.7646], ["O", 0.8341, 0.3991, 0.7728], ["O", 0.0423, 0.2279, 0.8408], ["O", 0.3281, 0.6968, 0.6459], ["O", 0.8477, 0.2813, 0.6862], ["Y", 0.3374, 0.8626, 0.9298], ["O", 0.3801, 0.1017, 0.7002], ["O", 0.8502, 0.7312, 0.8196], ["Y", 0.4686, 0.6396, 0.9321], ["O", 0.8654, 0.4814, 0.8347], ["Y", 0.1171, 0.914, 0.8662], ["Y", 0.9796, 0.3895, 0.7286], ["Y", 0.8616, 0.0838, 0.8729], ["O", 0.5166, 0.9949, 0.9602], ["O", 0.3149, 0.3909, 0.8326], ["O", 0.5511, 0.6725, 0.8206], ["O", 0.8789, 0.6973, 0.9582]]}, "structure_after_r2scan": {"lattice_angstrom": [[9.567, 5.524, 0.0], [-9.567, 5.524, 0.0], [0.0, 0.0, 46.572]], "sites_fractional": [["Ga", 0.9974, 0.4997, 0.6012], ["Ga", 0.1633, 0.8314, 0.6008], ["Ga", 0.9983, 0.0032, 0.6013], ["Ga", 0.166, 0.3367, 0.6024], ["Ga", 0.3336, 0.6739, 0.6055], ["Ga", 0.3305, 0.1615, 0.6045], ["Ga", 0.4959, 0.5014, 0.6043], ["Ga", 0.6663, 0.8406, 0.6034], ["Ga", 0.5034, 0.0028, 0.6028], ["Ga", 0.6626, 0.3332, 0.6056], ["Ga", 0.8289, 0.6637, 0.5987], ["Ga", 0.8386, 0.1714, 0.6002], ["N", 0.1648, 0.6665, 0.5889], ["N", 0.3325, 0.9974, 0.589], ["N", 0.1677, 0.1692, 0.5895], ["N", 0.333, 0.5053, 0.5898], ["N", 0.4995, 0.8355, 0.5889], ["N", 0.4964, 0.3336, 0.5903], ["N", 0.6623, 0.6688, 0.5895], ["N", 0.8328, 0.0017, 0.5877], ["N", 0.6687, 0.1714, 0.5893], ["N", 0.8286, 0.4964, 0.5883], ["N", 0.9983, 0.834, 0.5877], ["N", 0.0026, 0.3374, 0.5871], ["Ga", 0.1673, 0.6665, 0.5469], ["Ga", 0.3338, 0.0002, 0.547], ["Ga", 0.1677, 0.1677, 0.5472], ["Ga", 0.3336, 0.5014, 0.5477], ["Ga", 0.4995, 0.8333, 0.5473], ["Ga", 0.4997, 0.3336, 0.5479], ["Ga", 0.6646, 0.6669, 0.5471], ["Ga", 0.8328, 0.9997, 0.5463], ["Ga", 0.6667, 0.1678, 0.5472], ["Ga", 0.8321, 0.4981, 0.5466], ["Ga", 0.0003, 0.8339, 0.546], ["Ga", 0.0009, 0.334, 0.546], ["N", 0.0, 0.5, 0.5329], ["N", 0.1667, 0.8333, 0.5329], ["N", 0.0, 0.0, 0.5329], ["N", 0.1667, 0.3333, 0.5329], ["N", 0.3333, 0.6667, 0.5329], ["N", 0.3333, 0.1667, 0.5329], ["N", 0.5, 0.5, 0.5329], ["N", 0.6667, 0.8333, 0.5329], ["N", 0.5, 0.0, 0.5329], ["N", 0.6667, 0.3333, 0.5329], ["N", 0.8333, 0.6667, 0.5329], ["N", 0.8333, 0.1667, 0.5329], ["Ga", 0.0, 0.5, 0.4909], ["Ga", 0.1667, 0.8333, 0.4909], ["Ga", 0.0, 0.0, 0.4909], ["Ga", 0.1667, 0.3333, 0.4909], ["Ga", 0.3333, 0.6667, 0.4909], ["Ga", 0.3333, 0.1667, 0.4909], ["Ga", 0.5, 0.5, 0.4909], ["Ga", 0.6667, 0.8333, 0.4909], ["Ga", 0.5, 0.0, 0.4909], ["Ga", 0.6667, 0.3333, 0.4909], ["Ga", 0.8333, 0.6667, 0.4909], ["Ga", 0.8333, 0.1667, 0.4909], ["N", 0.1667, 0.6667, 0.4772], ["N", 0.3333, 1.0, 0.4772], ["N", 0.1667, 0.1667, 0.4772], ["N", 0.3333, 0.5, 0.4772], ["N", 0.5, 0.8333, 0.4772], ["N", 0.5, 0.3333, 0.4772], ["N", 0.6667, 0.6667, 0.4772], ["N", 0.8333, 1.0, 0.4772], ["N", 0.6667, 0.1667, 0.4772], ["N", 0.8333, 0.5, 0.4772], ["N", 0.0, 0.8333, 0.4772], ["N", 1.0, 0.3333, 0.4772], ["Ga", 0.1667, 0.6667, 0.4352], ["Ga", 0.3333, 1.0, 0.4352], ["Ga", 0.1667, 0.1667, 0.4352], ["Ga", 0.3333, 0.5, 0.4352], ["Ga", 0.5, 0.8333, 0.4352], ["Ga", 0.5, 0.3333, 0.4352], ["Ga", 0.6667, 0.6667, 0.4352], ["Ga", 0.8333, 1.0, 0.4352], ["Ga", 0.6667, 0.1667, 0.4352], ["Ga", 0.8333, 0.5, 0.4352], ["Ga", 0.0, 0.8333, 0.4352], ["Ga", 1.0, 0.3333, 0.4352], ["N", 0.0, 0.5, 0.4214], ["N", 0.1667, 0.8333, 0.4214], ["N", 0.0, 0.0, 0.4214], ["N", 0.1667, 0.3333, 0.4214], ["N", 0.3333, 0.6667, 0.4214], ["N", 0.3333, 0.1667, 0.4214], ["N", 0.5, 0.5, 0.4214], ["N", 0.6667, 0.8333, 0.4214], ["N", 0.5, 0.0, 0.4214], ["N", 0.6667, 0.3333, 0.4214], ["N", 0.8333, 0.6667, 0.4214], ["N", 0.8333, 0.1667, 0.4214], ["Ga", 0.0, 0.5, 0.3794], ["Ga", 0.1667, 0.8333, 0.3794], ["Ga", 0.0, 0.0, 0.3794], ["Ga", 0.1667, 0.3333, 0.3794], ["Ga", 0.3333, 0.6667, 0.3794], ["Ga", 0.3333, 0.1667, 0.3794], ["Ga", 0.5, 0.5, 0.3794], ["Ga", 0.6667, 0.8333, 0.3794], ["Ga", 0.5, 0.0, 0.3794], ["Ga", 0.6667, 0.3333, 0.3794], ["Ga", 0.8333, 0.6667, 0.3794], ["Ga", 0.8333, 0.1667, 0.3794], ["N", 0.1667, 0.6667, 0.3656], ["N", 0.3333, 1.0, 0.3656], ["N", 0.1667, 0.1667, 0.3656], ["N", 0.3333, 0.5, 0.3656], ["N", 0.5, 0.8333, 0.3656], ["N", 0.5, 0.3333, 0.3656], ["N", 0.6667, 0.6667, 0.3656], ["N", 0.8333, 1.0, 0.3656], ["N", 0.6667, 0.1667, 0.3656], ["N", 0.8333, 0.5, 0.3656], ["N", 0.0, 0.8333, 0.3656], ["N", 1.0, 0.3333, 0.3656], ["H", 0.3333, 1.0, 0.3437], ["H", 0.1667, 0.1667, 0.3437], ["H", 0.3333, 0.5, 0.3437], ["H", 0.5, 0.8333, 0.3437], ["H", 0.6667, 0.6667, 0.3437], ["H", 0.6667, 0.1667, 0.3437], ["H", 0.8333, 0.5, 0.3437], ["H", 0.0, 0.8333, 0.3437], ["H", 1.0, 0.3333, 0.3437], ["Ga", 0.0035, 0.4951, 0.997], ["Ga", 0.1691, 0.8291, 0.0032], ["Ga", 0.001, 0.9995, 0.001], ["Ga", 0.1662, 0.3311, 0.999], ["Ga", 0.3345, 0.6699, 0.9999], ["Ga", 0.3312, 0.1638, 0.9999], ["Ga", 0.5011, 0.4992, 0.0018], ["Ga", 0.6681, 0.8319, 0.0003], ["Ga", 0.5046, 0.9996, 0.9996], ["Ga", 0.6684, 0.3301, 0.0013], ["Ga", 0.8394, 0.6687, 0.9978], ["Ga", 0.8291, 0.1614, 0.999], ["N", 0.1638, 0.6598, 0.0143], ["N", 0.3372, 0.0008, 0.0134], ["N", 0.1679, 0.1668, 0.0136], ["N", 0.3331, 0.4989, 0.0131], ["N", 0.503, 0.8337, 0.0146], ["N", 0.4998, 0.3309, 0.014], ["N", 0.6711, 0.6653, 0.0129], ["N", 0.8348, 0.9981, 0.0138], ["N", 0.6667, 0.1656, 0.0147], ["N", 0.8376, 0.5002, 0.0116], ["N", 0.0017, 0.833, 0.0145], ["N", 0.9984, 0.3284, 0.0128], ["Ga", 0.1658, 0.6645, 0.0558], ["Ga", 0.3349, 0.0009, 0.0557], ["Ga", 0.1669, 0.1672, 0.0557], ["Ga", 0.3327, 0.4999, 0.0554], ["Ga", 0.5004, 0.8336, 0.0558], ["Ga", 0.4999, 0.3327, 0.0559], ["Ga", 0.6681, 0.6672, 0.0554], ["Ga", 0.8334, 0.0002, 0.0556], ["Ga", 0.6667, 0.1661, 0.0559], ["Ga", 0.8351, 0.5009, 0.0547], ["Ga", 0.9995, 0.8331, 0.056], ["Ga", 0.9994, 0.3327, 0.0549], ["N", 0.0, 0.5, 0.0695], ["N", 0.1667, 0.8333, 0.0695], ["N", 0.0, 0.0, 0.0695], ["N", 0.1667, 0.3333, 0.0695], ["N", 0.3333, 0.6667, 0.0695], ["N", 0.3333, 0.1667, 0.0695], ["N", 0.5, 0.5, 0.0695], ["N", 0.6667, 0.8333, 0.0695], ["N", 0.5, 0.0, 0.0695], ["N", 0.6667, 0.3333, 0.0695], ["N", 0.8333, 0.6667, 0.0695], ["N", 0.8333, 0.1667, 0.0695], ["Ga", 0.0, 0.5, 0.1115], ["Ga", 0.1667, 0.8333, 0.1115], ["Ga", 0.0, 0.0, 0.1115], ["Ga", 0.1667, 0.3333, 0.1115], ["Ga", 0.3333, 0.6667, 0.1115], ["Ga", 0.3333, 0.1667, 0.1115], ["Ga", 0.5, 0.5, 0.1115], ["Ga", 0.6667, 0.8333, 0.1115], ["Ga", 0.5, 0.0, 0.1115], ["Ga", 0.6667, 0.3333, 0.1115], ["Ga", 0.8333, 0.6667, 0.1115], ["Ga", 0.8333, 0.1667, 0.1115], ["N", 0.1667, 0.6667, 0.1253], ["N", 0.3333, 1.0, 0.1253], ["N", 0.1667, 0.1667, 0.1253], ["N", 0.3333, 0.5, 0.1253], ["N", 0.5, 0.8333, 0.1253], ["N", 0.5, 0.3333, 0.1253], ["N", 0.6667, 0.6667, 0.1253], ["N", 0.8333, 1.0, 0.1253], ["N", 0.6667, 0.1667, 0.1253], ["N", 0.8333, 0.5, 0.1253], ["N", 0.0, 0.8333, 0.1253], ["N", 1.0, 0.3333, 0.1253], ["Ga", 0.1667, 0.6667, 0.1673], ["Ga", 0.3333, 1.0, 0.1673], ["Ga", 0.1667, 0.1667, 0.1673], ["Ga", 0.3333, 0.5, 0.1673], ["Ga", 0.5, 0.8333, 0.1673], ["Ga", 0.5, 0.3333, 0.1673], ["Ga", 0.6667, 0.6667, 0.1673], ["Ga", 0.8333, 1.0, 0.1673], ["Ga", 0.6667, 0.1667, 0.1673], ["Ga", 0.8333, 0.5, 0.1673], ["Ga", 0.0, 0.8333, 0.1673], ["Ga", 1.0, 0.3333, 0.1673], ["N", 0.0, 0.5, 0.181], ["N", 0.1667, 0.8333, 0.181], ["N", 0.0, 0.0, 0.181], ["N", 0.1667, 0.3333, 0.181], ["N", 0.3333, 0.6667, 0.181], ["N", 0.3333, 0.1667, 0.181], ["N", 0.5, 0.5, 0.181], ["N", 0.6667, 0.8333, 0.181], ["N", 0.5, 0.0, 0.181], ["N", 0.6667, 0.3333, 0.181], ["N", 0.8333, 0.6667, 0.181], ["N", 0.8333, 0.1667, 0.181], ["Ga", 0.0, 0.5, 0.2231], ["Ga", 0.1667, 0.8333, 0.2231], ["Ga", 0.0, 0.0, 0.2231], ["Ga", 0.1667, 0.3333, 0.2231], ["Ga", 0.3333, 0.6667, 0.2231], ["Ga", 0.3333, 0.1667, 0.2231], ["Ga", 0.5, 0.5, 0.2231], ["Ga", 0.6667, 0.8333, 0.2231], ["Ga", 0.5, 0.0, 0.2231], ["Ga", 0.6667, 0.3333, 0.2231], ["Ga", 0.8333, 0.6667, 0.2231], ["Ga", 0.8333, 0.1667, 0.2231], ["N", 0.1667, 0.6667, 0.2368], ["N", 0.3333, 1.0, 0.2368], ["N", 0.1667, 0.1667, 0.2368], ["N", 0.3333, 0.5, 0.2368], ["N", 0.5, 0.8333, 0.2368], ["N", 0.5, 0.3333, 0.2368], ["N", 0.6667, 0.6667, 0.2368], ["N", 0.8333, 1.0, 0.2368], ["N", 0.6667, 0.1667, 0.2368], ["N", 0.8333, 0.5, 0.2368], ["N", 0.0, 0.8333, 0.2368], ["N", 1.0, 0.3333, 0.2368], ["H", 0.3333, 1.0, 0.2587], ["H", 0.1667, 0.1667, 0.2587], ["H", 0.3333, 0.5, 0.2587], ["H", 0.5, 0.8333, 0.2587], ["H", 0.6667, 0.6667, 0.2587], ["H", 0.6667, 0.1667, 0.2587], ["H", 0.8333, 0.5, 0.2587], ["H", 0.0, 0.8333, 0.2587], ["H", 1.0, 0.3333, 0.2587], ["O", 0.1561, 0.3553, 0.6419], ["O", 0.5198, 0.016, 0.6422], ["O", 0.49, 0.165, 0.8013], ["Ge", 0.1511, 0.2358, 0.8169], ["O", 0.6887, 0.8591, 0.8599], ["Y", 0.6467, 0.2931, 0.8337], ["O", 0.6399, 0.3149, 0.9615], ["O", 0.2767, 0.839, 0.8797], ["Ge", 0.4108, 0.0334, 0.73], ["O", 0.3529, 0.3723, 0.7063], ["O", 0.3367, 0.1895, 0.9592], ["O", 0.6408, 0.1363, 0.863], ["Ge", 0.2348, 0.7196, 0.8473], ["O", 0.7861, 0.1294, 0.9611], ["Ge", 0.9866, 0.8308, 0.6518], ["O", 0.9155, 0.7838, 0.6861], ["Ge", 0.5636, 0.2713, 0.7709], ["O", 0.5147, 0.8361, 0.9176], ["Y", 0.3288, 0.5395, 0.7921], ["O", 0.7891, 0.6683, 0.7583], ["Y", 0.5606, 0.8445, 0.7309], ["O", 0.5401, 0.576, 0.8931], ["O", 0.468, 0.0581, 0.907], ["O", 0.6774, 0.8644, 0.6427], ["O", 0.9757, 0.4764, 0.6407], ["O", 0.3334, 0.6838, 0.9617], ["O", 0.0968, 0.7532, 0.7696], ["Y", 0.9759, 0.7609, 0.7293], ["O", 0.0197, 0.9829, 0.7352], ["O", 0.6593, 0.8255, 0.9605], ["O", 0.9203, 0.6978, 0.8781], ["O", 0.5, 0.9703, 0.7029], ["O", 0.5203, 0.6775, 0.7001], ["Y", 0.721, 0.6678, 0.8596], ["Ge", 0.8896, 0.0281, 0.7314], ["Ge", 0.2247, 0.7433, 0.7483], ["O", 0.5765, 0.4224, 0.8555], ["O", 0.927, 0.5482, 0.717], ["O", 0.5055, 0.4867, 0.961], ["Ge", 0.4502, 0.0129, 0.8701], ["O", 0.6525, 0.3433, 0.645], ["Y", 0.8275, 0.4868, 0.6739], ["O", 0.0309, 0.2832, 0.9076], ["O", 0.2415, 0.5336, 0.9153], ["O", 0.1816, 0.2969, 0.7804], ["Y", 0.2284, 0.2035, 0.7395], ["Y", 0.7116, 0.7717, 0.7863], ["O", 0.4501, 0.8941, 0.839], ["Ge", 0.5147, 0.778, 0.8471], ["Y", 0.1254, 0.1459, 0.9232], ["Y", 0.3268, 0.5364, 0.6716], ["O", 0.8369, 0.4069, 0.8953], ["O", 0.1377, 0.7995, 0.8314], ["Ge", 0.6508, 0.965, 0.9426], ["Ge", 0.4726, 0.3977, 0.8855], ["O", 0.839, 0.6692, 0.6389], ["O", 0.1579, 0.3191, 0.9587], ["Ge", 0.9265, 0.5427, 0.872], ["Y", 0.6897, 0.2307, 0.9191], ["O", 0.2347, 0.6362, 0.8142], ["Ge", 0.9989, 0.3442, 0.6582], ["Y", 0.2736, 0.9888, 0.8029], ["O", 0.1681, 0.8292, 0.9638], ["Y", 0.9075, 0.6135, 0.7975], ["Y", 0.3366, 0.9462, 0.6677], ["Y", 0.6805, 0.7058, 0.6686], ["O", 0.0952, 0.5684, 0.867], ["O", 0.5804, 0.1738, 0.7429], ["O", 0.3584, 0.6568, 0.864], ["O", 0.6535, 0.5069, 0.6923], ["O", 0.7653, 0.9526, 0.7029], ["O", 0.1431, 0.0727, 0.8179], ["O", 0.8745, 0.1823, 0.6393], ["O", 0.1361, 0.8226, 0.6423], ["O", 0.1266, 0.922, 0.9168], ["Ge", 0.1, 0.4131, 0.9362], ["O", 0.2982, 0.0561, 0.7561], ["O", 0.2125, 0.823, 0.7157], ["O", 0.9991, 0.2076, 0.7313], ["O", 0.0046, 0.4674, 0.9571], ["O", 0.5143, 0.6624, 0.7609], ["O", 0.7412, 0.0636, 0.9114], ["O", 0.4893, 0.5102, 0.6449], ["O", 0.2936, 0.3034, 0.892], ["O", 0.5419, 0.3367, 0.913], ["O", 0.0023, 0.0297, 0.8848], ["O", 0.1171, 0.4505, 0.6874], ["Y", 0.5512, 0.5256, 0.7305], ["O", 0.3333, 0.1346, 0.6432], ["Y", 0.19, 0.4237, 0.8707], ["Y", 0.6985, 0.0534, 0.6684], ["O", 0.3521, 0.076, 0.852], ["O", 0.7604, 0.9531, 0.759], ["O", 0.3986, 0.8796, 0.7562], ["O", 0.0228, 0.9945, 0.9611], ["O", 0.9912, 0.9803, 0.6407], ["Y", 0.4629, 0.3105, 0.6709], ["Ge", 0.4985, 0.3317, 0.9494], ["Ge", 0.0307, 0.8454, 0.9482], ["O", 0.2008, 0.5748, 0.7497], ["O", 0.4663, 0.3493, 0.76], ["O", 0.7267, 0.3895, 0.7872], ["O", 0.0194, 0.2344, 0.8399], ["O", 0.3325, 0.695, 0.6443], ["O", 0.853, 0.2909, 0.6853], ["Y", 0.3281, 0.85, 0.9295], ["O", 0.3675, 0.1136, 0.7008], ["O", 0.8221, 0.7246, 0.8187], ["Y", 0.4625, 0.6369, 0.933], ["O", 0.8524, 0.4872, 0.8376], ["Y", 0.1173, 0.9257, 0.8684], ["Y", 0.0009, 0.4054, 0.7255], ["Y", 0.8512, 0.0867, 0.8724], ["O", 0.5119, 0.9907, 0.9599], ["O", 0.2925, 0.3933, 0.8312], ["O", 0.5349, 0.6843, 0.8189], ["O", 0.8746, 0.6984, 0.9582]]}, "definitions": "The barrier for holes is the channel's valence edge less the insulator's, and that for electrons is the insulator's conduction edge less the channel's. By our own rule, the glass's valence edge passes over one filled level for every 20 anions, which in oxides usually puts it 0.2 to 0.7 eV under the highest, and with nitrogen can put it further. Its conduction edge passes over up to as many empty levels that are spread over fewer than ten atoms.", "run_times": ["r²SCAN and HSE06 on the channel's crystal (4 atoms): 11 s on 16 vCPUs (Intel Xeon).", "melt, quench and vibrations of the glass with PET-MAD, 6 runs (108 atoms): 858 to 2,234 s each on 4 vCPUs (AMD EPYC, Intel Xeon).", "r²SCAN relaxation of the glass in the DFT code, 6 runs (108 atoms): 226 to 385 s each on 16 vCPUs (AMD EPYC, Intel Xeon).", "levels of the glass in the DFT code, once with HSE06 and twice with dielectric-dependent PBE0, 6 runs (108 atoms): 315 to 548 s each on 16 vCPUs (AMD EPYC).", "melt and quench of the insulator on the channel with PET-MAD, 10 runs (285 atoms): 666 to 1,454 s each on 16 vCPUs (AMD EPYC, Intel Xeon).", "r²SCAN relaxation of the stack in the DFT code, 10 runs (375 atoms): 498 to 761 s each on 16 vCPUs (AMD EPYC, Intel Xeon)."]}